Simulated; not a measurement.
{"formula": "CaSc2Se4", "space_group": "P2/m", "property": "band gap under pressure", "method": {"name": "r²SCAN+rVV10, from cells of slightly less and more volume with the shape and atoms relaxed, at 0 K", "program": "dft", "known_error": "In our tests of r²SCAN on nine mostly stiff crystals without moments, the gap's dE/d ln V was on average 1.0 eV from the measured one and its dE/dP 7 meV per GPa, though a soft crystal's error per GPa can be many times that."}, "caution": "The crystal's structure or ground state is in some doubt; see the notes after the results.", "values": {"gap_slope_with_pressure_meV_per_GPa": -40.1, "gap_slope_with_log_volume_eV": 2.07, "least_direct_gap_slope_with_log_volume_eV": 2.07, "hydrostatic_bulk_modulus_GPa": 51.6}, "structure": {"cell": {"a": 6.645, "b": 3.921, "c": 7.064, "beta": 107.6}, "sites": [["Ca", "1a", 0, 0, 0], ["Sc", "1f", 0, 0.5, 0.5], ["Sc", "1g", 0.5, 0, 0.5], ["Se", "2m", 0.242, 0, 0.7231], ["Se", "2n", 0.2637, 0.5, 0.2692]], "relaxed_in": "r²SCAN+rVV10", "starting_structure": "a calculated one, made by putting other elements into a structure from the Materials Project or the Crystallography Open Database and relaxing it with the learned potential PET-OMat"}, "ground_state": {"method": "r²SCAN+rVV10", "program": "dft", "energy_above_hull_meV_per_atom": 13, "band_gap_eV": 1.01, "magnetic_order": "none"}, "notes_on_the_results": {"notes": ["With 2% less and more volume (steps of 0.02 in ln V), and the shape and atoms relaxed, the pressure changes by +1.07 and −0.99 GPa, which is a bulk modulus of 51.6 GPa. Each 1% of volume changes a by 0.27%, b by 0.29% and c by 0.41%, and the angles too.", "The r²SCAN+rVV10 gap changes by −42 meV when squeezed and by +41 meV when stretched, so dE/d ln V is 2.07 eV and dE/dP is −40.1 meV per GPa.", "The gap stays direct, so the least direct gap has nearly the same slope.", "The remaining notes are on the crystal's structure and ground state.", "Another structure of this formula, one built by analogy with a form of CaSc₂S₄, in space group Pnma, lies 6 meV per atom below the crystal.", "At its size, the gap in r²SCAN+rVV10 is typically 20 to 40% too narrow, by our tests, and can be under half the real one."]}, "run_times": {"this_property": ["r²SCAN+rVV10 relaxation in a fixed cell, 7 runs (7 atoms, 240 k-points): from 8 s (1 step) to 17 s (4 steps) on 16 vCPUs (AMD EPYC), summing to 85 s.", "r²SCAN+rVV10 single point with band energies, 3 runs (7 atoms): from 12 s (54 k-points, bands at 57 k-points) to 16 s (140 k-points, bands at 72 k-points) on 4 vCPUs (AMD EPYC), summing to 42 s.", "Together these used 25 vCPU-minutes."]}}